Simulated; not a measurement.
{"formula": "TlCuPuS3", "space_group": "Cmcm", "property": "orbital make-up of the electronic states", "method": {"name": "r²SCAN, with Löwdin's projections of the states", "program": "our DFT code", "known_error": "In our tests on 61 crystals, our DFT code and VASP agreed within 0.05 eV on a centre and 1 point on a share nine times in ten, but another choice of orbitals often changes a share by 10 to 60% of itself, and typically moves a centre by 0.1 eV, or by 0.3 for an early metal's d and 0.7 for a metal's p."}, "notes": ["Our DFT code projects the states on free atoms' orbitals, made orthogonal by Löwdin's method, and our own script averages over energy, so counts and shares are approximate.", "A shell's centre is the mean energy of the middle 80% of its filled states, over all its element's atoms, and its marks are the means around their 10% and 90% points. Its count includes its share of the bonds, so a formally empty shell has one too.", "Energies are from the valence-band top, and states are counted down to −12 eV, or −17 for Tl 6s, Tl 6p, Pu 6d and S 3p. A shell may have gaps between its marks, so its centre is a mean and needn't be a level. Weight in a distant band can pull a mark far out, and the centre too.", "In reality the 5f states of Pu are much changed by spin–orbit coupling and by correlation, which are left out, so their figures are only a rough guide.", "The shares of the highest filled and the lowest empty state are means over any states that are degenerate with them. Those within 0.3 eV can differ, since a flatter band nearby can outweigh that state.", "The rest of the states lies in shells that aren't named, such as most elements' outer s, or in no orbital, as between the atoms. Most metals' empty p shells aren't projected on, so their neighbours' counts and shares take in part of that weight.", "The d shell of Pu is wide enough to take in part of the neighbours' states, so its weight in the filled states can be too high.", "These states are calculated without spin–orbit coupling, which would split Tl 6p.", "The remaining notes are on the crystal's structure and ground state.", "A partly filled 5f shell has several states in r²SCAN, and a calculation can end in one that is up to 0.1 eV per atom above the lowest, with another gap and another ranking of the magnetic orders.", "r²SCAN puts the filled 5f levels of plutonium too high and the empty ones too low, so the real gap may be much wider than r²SCAN's.", "r²SCAN can choose the wrong magnetic order, or give one to a crystal that really has none."], "caution": "The crystal's structure or ground state is in some doubt; see the notes after the results.", "values": {"filled_shells": {"Tl 6s": {"electrons_per_atom": 1.9, "centre_eV": -4.46, "lower_mark_eV": -5.9, "upper_mark_eV": -1.8}, "Tl 6p": {"electrons_per_atom": 0.8, "centre_eV": null, "lower_mark_eV": null, "upper_mark_eV": -1.2}, "Cu 3d": {"electrons_per_atom": 9.6, "centre_eV": -2.17, "lower_mark_eV": -3.6, "upper_mark_eV": -0.8}, "Pu 6d": {"electrons_per_atom": 2.5, "centre_eV": null, "lower_mark_eV": null, "upper_mark_eV": -1.3}, "Pu 5f": {"electrons_per_atom": 5.1, "centre_eV": -1.38, "lower_mark_eV": -2.7, "upper_mark_eV": -0.5}, "S 3p": {"electrons_per_atom": 4.5, "centre_eV": -2.79, "lower_mark_eV": -4.6, "upper_mark_eV": -0.8}}, "shares_within_0.3_eV_of_the_valence_band_top_percent": {"Pu 5f": 52, "S 3p": 27, "Cu 3d": 16, "Pu 6d": 2, "Tl 6s": 2, "Tl 6p": 1, "the rest": 2}, "shares_within_0.3_eV_of_the_conduction_band_bottom_percent": {"Pu 5f": 85, "S 3p": 8, "Cu 3d": 3, "Pu 6d": 1, "Tl 6p": 1, "the rest": 1}, "shares_of_the_highest_filled_state_percent": {"Pu 5f": 73, "S 3p": 15, "Cu 3d": 10, "Tl 6p": 1, "the rest": 1}, "shares_of_the_lowest_empty_state_percent": {"Pu 5f": 96, "Tl 6p": 2, "Cu 3d": 1, "the rest": 1}, "other_spins_edge_below_the_valence_band_top_eV": 0.24, "other_spins_edge_above_the_conduction_band_bottom_eV": 1.25, "top_and_bottom_have_opposite_spins": false}, "structure": {"cell": {"a": 3.986, "b": 13.914, "c": 10.329}, "sites": [["Tl", "4c", 0, 0.2558, 0.25], ["Cu", "4c", 0, 0.5366, 0.25], ["Pu", "4a", 0, 0, 0], ["S", "4c", 0, 0.9416, 0.25], ["S", "8f", 0, 0.3774, 0.5615]], "relaxed_in": "r²SCAN", "starting_structure": "a calculated one from the Open Quantum Materials Database"}, "ground_state": {"method": "r²SCAN", "program": "our DFT code", "energy_above_hull_meV_per_atom": 0, "magnetic_order": "ferromagnetic", "kind_of_order_is_decided_in_this_method": false}, "notes_on_the_results": {"notes": ["Part of Tl 6p lies far down, among the s bands, which pull its lower mark down to −12.5 eV, and can pull its centre too, which comes out at −4.47 eV, so neither is given as a value.", "Part of Pu 6d lies far down, among the s bands, which pull its lower mark down to −12.7 eV, and can pull its centre too, which comes out at −5.02 eV, so neither is given as a value.", "The remaining notes are on the crystal's structure and ground state.", "The ground state's moments on plutonium are the spins alone, without the orbital moments that spin–orbit coupling brings. The real moments on plutonium, and their order, may be quite different, or they may vanish.", "The magnetic order is undecided, since the lowest states are too close to rank with confidence."]}, "run_times": {"this_property": ["Our DFT code, r²SCAN single point with density of states (12 atoms, 192 k-points, 1,350-point k-mesh for the density of states, spin-polarised): 87 s on 16 vCPUs (AMD EPYC)."]}}